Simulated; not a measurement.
{"formula": "SrZn13", "space_group": "Fm-3c", "property": "vacancy", "of": {"defect": "Sr vacancy", "charge": 0}, "method": {"name": "r²SCAN supercell, relaxed in a fixed cell", "program": "dft", "known_error": "In 25 pure metals the vacancy's energy was 0.3 eV from the measured one on average and up to 1.1 eV off; no alloy or metallic compound was checked, and of magnetic compounds only two oxides, whose O vacancies were 0.3 and 0.9 eV too high."}, "notes": ["It is in a supercell of 56 atoms that repeats every 8.6 Å.", "Its cell was run without spin, so no moment was looked for.", "In the compound the chemical potential of Sr is at most its element's, and wherever it is lower, the vacancy costs less by as much."], "structure": {"cell": {"a": 12.094}, "sites": [["Sr", "8a", 0.25, 0.25, 0.25], ["Zn", "8b", 0, 0, 0], ["Zn", "96i", 0, 0.1198, 0.1791]], "relaxed_in": "r²SCAN", "starting_structure": "a measured one from the Crystallography Open Database"}, "values": {"formation_energy_with_its_atom_put_in_its_element_eV": 3.25, "the_same_with_no_atom_moved_eV": 3.28, "element_as": "fcc Sr (space group Fm-3m, ferromagnetic in r²SCAN, unlike the real metal; the moments lower that metal by about 8 meV per Sr atom)", "change_of_net_moment_muB": null}, "ground_state": {"method": "r²SCAN", "program": "dft", "energy_above_hull_meV_per_atom": 2, "magnetic_order": "none"}, "notes_on_the_results": {"notes": ["Relaxing moves the nearest atoms: 24 Zn by 0.02 Å inwards.", "A learned potential (PET-OMat) gave DFT its first guess, and found no other low minimum by pushing the atoms around this vacancy."]}, "run_times": {"this_property": ["The learned potential PET-OMat, relaxations of a supercell with a vacancy (55 atoms, 1 defect position): 32 s on 16 vCPUs (AMD EPYC).", "r²SCAN relaxation in a fixed cell, 2 runs (25 k-points): 25 s (56 atoms, 4 steps) and 27 s (55 atoms, 3 steps) on 16 vCPUs (AMD EPYC).", "r²SCAN single point, 3 runs: from 24 s (55 atoms, 25 k-points) to 91 s (55 atoms, 200 k-points) on 16 vCPUs (AMD EPYC), summing to 2.4 min.", "r²SCAN single point (28 atoms, 50 k-points): 20 s on 4 vCPUs (AMD EPYC).", "Together these used 62 vCPU-minutes.", "Its runs, timed or not, include those on the perfect crystal, but not any shared ones behind its element's energy."]}}